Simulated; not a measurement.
{"series": "Pd through openings in monolayer 1T-TiS₂", "what_changes": "the opening", "about": "These values are gathered from the members' own records, and the series may have further members that aren't given here. A pair of members is compared in the methods that have both. The methods disagree on it if two put it in opposite orders, each by more than any stated margin, and it's otherwise too close to tell if one is within that margin. Signs are counted likewise. A percentage is null where the mean size is within the margin. Agreement between methods doesn't show that they're right.", "quantities": [{"quantity": "the barrier for one neutral atom to pass through, from where it lands on the upper face (0 where it falls into the opening; a low one can hide a deep trap, as it leaves out the energy to get away), in eV", "methods_and_checks": ["Plane-wave PAW DFT in our DFT code, on a neutral, free-standing sheet. r²SCAN+rVV10 (in TaS₂ and NbS₂, rev-vdW-DF2) relaxed the minima and paths, which the learned potential PET-MAD-S 1.6 proposed, and the other functionals are single points at its structures. The barriers are unchecked, as we found no measured one for a metal's passage through a known opening. Against related measurements, mostly on supported sheets or bulk crystals, r²SCAN+rVV10 missed two of our marks. Taking a top under the free atom's energy plus 0.3 eV as passable, it gave 4 of 5 reported outcomes (3 of them inferred with DFT's help), but not the only one that was blocked, Au at bilayer silica. For K on graphene it gave a binding 46% (0.46 eV) stronger, and a height just over 7% lower, than those on graphite, against marks of 25% and 7%. It met our marks on 6 bond lengths in graphene's holes (1.2% off on average; 4 are EXAFS fits of N-doped carbon powders) and on adatoms' sites and magnetism (5 of 6 right, but not Co's site). The search can miss a lower path or minimum. A second one, with other random starts and twice the effort, moved 5 of 58 random cases' barriers by over 0.1 eV: one down by 0.4 eV (53%), and four up by 8 to 14%. Another learned potential led DFT to a barrier over 0.1 eV lower in 2 of 27 (by 4 to 5%), and to such a deeper minimum in 1 of 28 (by 7% of its binding). Cells about twice as large moved 10 barriers by 0.05 eV on average (1.5% of their mean, but 45% of the smallest), and their binding energies by up to 7%, though the cases that depend most on the k-mesh weren't among them. In 4 cases VASP, on the same structures, differed by up to 0.02 eV in the barrier (at most 8%) and up to 0.13 eV in the binding energy (29% of that one)."], "members": [{"member": "no defect", "r²SCAN+rVV10": 2.35, "HSE06+rVV10": 2.35, "rev-vdW-DF2": 2.2, "RPBE": 2.27}, {"member": "one S vacancy in the upper face", "note": "In r²SCAN+rVV10 the cell's moment is 0 μB at the upper landing and 2 at the top, so the barrier assumes that the spin changes freely on the way.", "r²SCAN+rVV10": 1.1, "HSE06+rVV10": 0.92, "rev-vdW-DF2": 1.09, "RPBE": 1.22}]}, {"quantity": "the atom's binding energy in the deepest minimum that was found at the opening with the sheet's atoms in their places, from the free atom (positive where it binds), in eV", "methods_and_checks": ["Plane-wave PAW DFT in our DFT code, on a neutral, free-standing sheet. r²SCAN+rVV10 (in TaS₂ and NbS₂, rev-vdW-DF2) relaxed the minima and paths, which the learned potential PET-MAD-S 1.6 proposed, and the other functionals are single points at its structures. The barriers are unchecked, as we found no measured one for a metal's passage through a known opening. Against related measurements, mostly on supported sheets or bulk crystals, r²SCAN+rVV10 missed two of our marks. Taking a top under the free atom's energy plus 0.3 eV as passable, it gave 4 of 5 reported outcomes (3 of them inferred with DFT's help), but not the only one that was blocked, Au at bilayer silica. For K on graphene it gave a binding 46% (0.46 eV) stronger, and a height just over 7% lower, than those on graphite, against marks of 25% and 7%. It met our marks on 6 bond lengths in graphene's holes (1.2% off on average; 4 are EXAFS fits of N-doped carbon powders) and on adatoms' sites and magnetism (5 of 6 right, but not Co's site). The search can miss a lower path or minimum. A second one, with other random starts and twice the effort, moved 5 of 58 random cases' barriers by over 0.1 eV: one down by 0.4 eV (53%), and four up by 8 to 14%. Another learned potential led DFT to a barrier over 0.1 eV lower in 2 of 27 (by 4 to 5%), and to such a deeper minimum in 1 of 28 (by 7% of its binding). Cells about twice as large moved 10 barriers by 0.05 eV on average (1.5% of their mean, but 45% of the smallest), and their binding energies by up to 7%, though the cases that depend most on the k-mesh weren't among them. In 4 cases VASP, on the same structures, differed by up to 0.02 eV in the barrier (at most 8%) and up to 0.13 eV in the binding energy (29% of that one)."], "members": [{"member": "no defect", "r²SCAN+rVV10": 3.69, "HSE06+rVV10": 3.12, "rev-vdW-DF2": 3.41, "RPBE": 2.51}, {"member": "one S vacancy in the upper face", "r²SCAN+rVV10": 3.54, "HSE06+rVV10": 2.95, "rev-vdW-DF2": 3.23, "RPBE": 2.24}]}]}